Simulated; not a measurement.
{"formula": "KPu4S8", "space_group": "C2/m", "property": "relaxed structure and formation energy", "method": {"name": "r²SCAN+rVV10", "program": "dft", "known_error": "On compounds of Pa to Cm in our tests, with or without rVV10, it missed over 50 measured formation enthalpies by 0.07 to 0.08 eV per atom and 147 volumes by 2.2% on average."}, "notes": ["A learned potential took the relaxation's first steps, and DFT finished it. No distortion of lower symmetry was looked for, except any that an order of spins or orbitals brings, so the crystal may be unstable against one.", "The values with spin–orbit coupling rest on a further run, with no atom moved and the spins started along c. All the others leave it out. With Pa to Cm we haven't tested the coupling's effect on the formation energy against measurement, and it can differ much between functionals and between programs.", "The hull is built from a list of measured and predicted phases of these elements, in the same method. Most of those were relaxed by a learned potential and then loosely by DFT, which in a few left the potential's cell as it was.", "In our tests the cohesive energies of Th to Cm missed by up to 1 eV per atom.", "The density takes Pu's mass number as 244.", "The states at the Fermi level are averaged over about 0.1 eV.", "A label such as Pu1 counts that element's sites, in the structure's order.", "The formation energy is relative to bcc K, distorted δ-Pu (not its usual form, antiferromagnetic in r²SCAN+rVV10, unlike the real metal) and orthorhombic S₈.", "Our list of phases has no other structure of this formula, so none was compared.", "A partly filled 5f shell has several states in r²SCAN, and a calculation can end in one that is up to 0.1 eV per atom above the lowest, with another gap and another ranking of the magnetic orders.", "The moments on plutonium are the spins alone, without the orbital moment, which opposes the spin and is usually as large or larger. The real moments on plutonium, and their order, may be quite different, or they may vanish. With five 5f electrons plutonium's real moment is about 1 μB at most, and with six it is zero, so a larger spin here doesn't mean a larger real moment.", "Plutonium has no stable isotope, so this crystal is radioactive.", "r²SCAN+rVV10 can give a metal moments that are too large, or that the real one lacks, and can choose the wrong order."], "caution": "Some of these results are doubtful; see the notes after them.", "values": {"formation_energy_eV_per_atom": -1.774, "energy_above_hull_meV_per_atom": 114, "cohesive_energy_eV_per_atom": 4.88, "band_gap_eV": 0.0, "states_at_fermi_level_per_eV_per_atom": 0.88, "unenhanced_sommerfeld_coefficient_mJ_per_K2_per_mol_of_atoms": 2.07, "density_g_per_cm3": 5.03, "volume_Å3_per_atom": 32.29, "magnetic_order": "ferromagnetic", "kind_of_order_is_decided_in_this_method": false, "net_moment_μB_per_formula_unit": 17.0, "formation_energy_with_spin_orbit_eV_per_atom": -1.792, "band_gap_with_spin_orbit_eV": 0.0, "states_at_fermi_level_with_spin_orbit_per_eV_per_atom": 0.66, "dimensions_of_bonding": 3, "is_polar": false, "nearest_neighbours_Å": {"Pu–S": 2.68, "K–S": 3.25}, "neighbours": {"K": "6 S (4 at 3.25 and 2 at 3.26 Å)", "Pu1": "6 S (2 at 2.71, 2 at 2.72 and 2 at 2.73 Å) [PuS₆ octahedron, angles 83 to 100°]", "Pu2": "6 S at 2.68 to 2.72 Å [PuS₆ octahedron, angles 83 to 104°]", "S1": "3 Pu (1 at 2.71 and 2 at 2.72 Å) and 1 K at 3.26 Å", "S2": "3 Pu (1 at 2.68 and 2 at 2.71 Å)", "S3": "3 Pu (1 at 2.69, 1 at 2.72 and 1 at 2.73 Å) and 1 K at 3.25 Å"}, "shortest_distances_of_other_pairs_Å": {"K–Pu": 3.91}, "lowest_mixture_of_other_formulas": [{"formula": "Pu3S5", "space_group": "Pnma", "share_of_atoms": 0.527, "formation_energy_eV_per_atom": -2.043, "structure_is_by_analogy": true}, {"formula": "KPu2S6", "space_group": "Immm", "share_of_atoms": 0.297, "formation_energy_eV_per_atom": -1.563, "structure_is_by_analogy": true}, {"formula": "KPuS2", "space_group": "R-3m", "share_of_atoms": 0.176, "formation_energy_eV_per_atom": -1.972, "structure_is_by_analogy": true}], "energy_above_that_mixture_meV_per_atom": 114}, "structure": {"cell": {"a": 13.93, "b": 8.08, "c": 10.146, "beta": 132.68}, "sites": [["K", "2a", 0, 0, 0], ["Pu", "4h", 0, 0.2521, 0.5], ["Pu", "4i", 0.2627, 0, 0.5235], ["S", "4i", 0.001, 0, 0.3225], ["S", "4i", 0.4836, 0, 0.3055], ["S", "8j", 0.2394, 0.2382, 0.3145]], "relaxed_in": "r²SCAN+rVV10", "before_relaxation": {"source": "a calculated one from the Alexandria database", "space_group": "C2/m", "cell": {"a": 13.898, "b": 8.031, "c": 10.37, "beta": 131.56}, "sites": [["K", "2a", 0, 0, 0], ["Pu", "4h", 0, 0.2519, 0.5], ["Pu", "4i", 0.2604, 0, 0.5196], ["S", "4i", 0.004, 0, 0.3307], ["S", "4i", 0.4896, 0, 0.3175], ["S", "8j", 0.2445, 0.2386, 0.3223]]}}, "notes_on_the_results": {"notes": ["Through its 6 S, each Pu shares edges with 6 Pu. That count leaves out K.", "The magnetic order is undecided, since the lowest states are too close to rank with confidence.", "Any gap is under 0.05 eV. Its Fermi level lies less than 0.1 eV above a gap of about 0.4 eV, with 1 electron between them for every 13 atoms. r²SCAN puts the filled 5f levels of plutonium too high and the empty ones too low, which can close a gap, and then makes its magnetic order unreliable.", "Spin–orbit coupling's change in the states at the Fermi level is so large that it may come from a sharp peak in the density of states, and is then unreliable."]}, "run_times": {"relaxation_and_ground_state": ["The learned potential PET-OMat, first guess at the structure, which DFT may not use (13 atoms): 8 s on 4 vCPUs (AMD EPYC).", "r²SCAN+rVV10 single point (13 atoms, 24 k-points, spin-polarised): 12 min on 4 vCPUs (Intel Xeon).", "r²SCAN+rVV10 single point, 27 runs (spin-polarised): from 91 s to 75 min (both of those: 26 atoms, 64 k-points, light settings) on 16 vCPUs (Intel Xeon), summing to 4.0 h.", "r²SCAN+rVV10 single point (26 atoms, 108 k-points, spin-polarised): 1.8 h on 32 vCPUs (Intel Xeon).", "r²SCAN+rVV10 relaxation (13 atoms, 100 k-points, spin-polarised, 8 steps): 11 min on 16 vCPUs (Intel Xeon).", "r²SCAN+rVV10 relaxation, 2 runs (spin-polarised): 24 min (13 atoms, 100 k-points, 6 steps) and 36 min (26 atoms, 108 k-points, 2 steps) on 32 vCPUs (Intel Xeon).", "r²SCAN+rVV10 relaxation, with its SCF unconverged, 2 runs (spin-polarised): 6.2 min (13 atoms, 100 k-points) and 18 min (26 atoms, 108 k-points) on 16 vCPUs (Intel Xeon).", "r²SCAN+rVV10 single point, with its SCF unconverged (26 atoms, 108 k-points, spin-polarised): 21 min on 16 vCPUs (Intel Xeon).", "r²SCAN+rVV10 single point with band energies, 2 runs (13 atoms, 6×6×6 k-mesh, spin-polarised): 4.8 min (bands at 64 k-points) and 5.6 min (bands at 172 k-points) on 16 vCPUs (Intel Xeon).", "r²SCAN+rVV10 single point with density of states (13 atoms, 45 k-points, 360-point k-mesh for the density of states, spin-polarised): 63 s on 16 vCPUs (AMD EPYC).", "r²SCAN+rVV10+SOC single point with density of states (13 atoms, 45 k-points, 360-point k-mesh for the density of states): 12 min on 16 vCPUs (AMD EPYC).", "Together these used 175 vCPU-hours."]}}